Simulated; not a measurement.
{"formula": "RbClO3", "space_group": "R3m", "property": "relaxed structure and ground state", "method": {"name": "B3LYP", "program": "dft", "in_general": "The crystal is relaxed with density functional theory in a plane-wave PAW code, using B3LYP, a hybrid functional that was fitted to molecules, with a fifth of exact exchange, with spin. DFT starts from a learned potential's guess (PET-MAD or PET-OMat) where that lies near the starting structure, and from the starting structure too where the guess goes far. A few collinear magnetic orders are tried wherever a moment survives, and the relaxation keeps the starting symmetry unless such an order lowers it. All this is at 0 K, for perfectly ordered crystals, without zero-point energy, spin–orbit coupling, a Hubbard U or long-range dispersion forces. Here r²SCAN relaxes each crystal first and searches its magnetic orders. B3LYP then relaxes it again on a coarser k-mesh, and its energy is corrected to the usual mesh by the change that r²SCAN shows between the two. In HSE06, where we tested it, that leaves an error of about 2 meV per atom in an insulator, and up to 20 in a metal. Where both functionals give a crystal no moments and a gap of over 0.15 eV, and r²SCAN shows that the coarser mesh displaces its structure, that is corrected in the same way."}, "structure": {"cell": {"a": 6.045, "c": 9.479}, "sites": [["Rb", "3a", 0, 0, 0], ["Cl", "3a", 0, 0, 0.4949], ["O", "9b", 0.1324, 0.8676, 0.4358]], "relaxed_in": "B3LYP", "starting_structure": "a measured one from the Crystallography Open Database", "before_relaxation": {"space_group": "R3m", "cell": {"a": 6.092, "c": 8.173}, "sites": [["Rb", "3a", 0, 0, 0], ["Cl", "3a", 0, 0, 0.4668], ["O", "9b", 0.1296, 0.8704, 0.3981]]}}, "values": {"volume_Å3_per_atom": 20.0, "density_g_per_cm3": 2.8, "formation_energy_eV_per_atom": -0.652, "band_gap_eV": 7.39, "least_direct_gap_eV": 7.45, "magnetic_order": "none"}, "measured": ["Measured at an unlisted temperature: a = 6.092 Å and c = 8.173 Å (Brunton, Materials Research Bulletin 8, 791, 1973; COD 1524107). The relaxed volume is 14.2% larger. In the measured cell, the relaxed fractional coordinates put every atom within 0.24 Å of its measured place."], "notes_on_the_results": {"notes": ["Relaxed RbClO₃: space group R3m, 5 atoms in the primitive cell, 20.00 Å³ per atom, 2.80 g/cm³", "Neighbours: Rb has 9 O (3 at 3.04 and 6 at 3.20 Å). Cl has 3 O at 1.50 Å. O has 1 Cl at 1.50 Å and 3 Rb (1 at 3.04 and 2 at 3.20 Å).", "Formation energy: −0.652 eV per atom, from bcc Rb (space group Im-3m), Cl₂ molecules and O₂ molecules.", "Magnetism: no moments.", "r²SCAN had relaxed the crystal to 17.30 Å³ per atom.", "Band gap (B3LYP): 7.39 eV, indirect, from the zone-boundary point k = (0, 0, 1.5) to Γ. The least direct gap is 7.45 eV, at the zone-boundary point k = (0, 0, 1.5). On this structure r²SCAN's gap is 5.94 eV, and direct. Here k is in the reciprocal axes of the conventional cell."]}, "run_times": {"this_calculation": ["r²SCAN single point, 4 runs (5 atoms): from 4 s (32 k-points) to 7 s (400 k-points) on 4 vCPUs (Intel Xeon), summing to 24 s.", "r²SCAN relaxation (5 atoms, 108 k-points, 5 steps): 6 s on 4 vCPUs (Intel Xeon).", "B3LYP relaxation, 2 runs (5 atoms, 32 k-points): 8 s (2 steps) and 18 s (10 steps) on 16 vCPUs (AMD EPYC).", "r²SCAN single point with band energies, 2 runs (5 atoms, 108 k-points): 5 s (bands at 16 k-points) and 8 s (bands at 101 k-points) on 4 vCPUs.", "B3LYP single point (5 atoms, 50 k-points): 6 s on 16 vCPUs (Intel Xeon).", "Together these used 11 vCPU-minutes."]}}